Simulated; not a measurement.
{"formula": "RbAuF4", "space_group": "I4/mcm", "property": "phonon spectrum", "method": {"name": "harmonic phonons by finite displacements in r²SCAN", "program": "The DFT code for the forces and phonopy 4.13 for the interpolation, with our own scripts for the force constants and sums", "known_error": "In our tests of r²SCAN on insulators without moments, the highest optical frequency at Γ, without any longitudinal shift, was typically 1.3% from the measured one (91 crystals) and the entropy at 298 K 1.2% (62), with nine in ten within about 6 and 4%, but one soft polar mode was 30% too low."}, "notes": ["The force constants are from frozen waves at 4 distinct wavevectors, on a superlattice that is at least 12 Å across.", "The LO–TO splitting is from Born charges and ε∞ found by perturbation theory with r²SCAN.", "The optical frequencies at Γ are without the shift of the longitudinal modes.", "The sums over the modes are given whether or not the crystal survives to each temperature, and leave out anharmonicity and thermal expansion.", "An instability between the calculated wavevectors could be missed, as could a weak one to a uniform strain.", "The Debye temperature is that of a Debye spectrum with the same mean frequency, and can lie far from the usual one, which rests on the sound waves.", "The dispersion's lines are in the reciprocal axes of the conventional cell, and run from Γ up to the wave that doubles the primitive cell. A point with * is interpolated, which is least sure for the lowest branches, and can make a real mode imaginary. At ζ = 0 the longitudinal modes have their shift for that direction.", "Wavevectors q are in the reciprocal axes of the conventional cell.", "The values leave out spin–orbit coupling.", "The remaining notes are on the crystal's structure and ground state.", "In our tests on compounds of Rh, Ir, Pd, Pt or Au with oxygen or a halogen, the gap in r²SCAN was typically 30 to 50% narrower than HSE06's, which may itself be too wide.", "With spin–orbit coupling a gap in r²SCAN is usually too narrow, so it needn't be nearer the real one than the gap without."], "values": {"has_imaginary_modes": false, "highest_frequency_cm-1": 632, "optical_frequencies_at_gamma_cm-1": [30, 30, 50, 50, 53, 64, 92, 92, 97, 97, 104, 118, 129, 129, 151, 202, 209, 214, 234, 235, 243, 243, 244, 249, 249, 553, 553, 579, 579, 582, 583, 583, 587], "highest_longitudinal_frequency_at_gamma_cm-1": 632, "frequencies_at_zone_boundary_cm-1": {"q = (1/2, 1/2, 0)": [24, 31, 33, 38, 40, 43, 48, 52, 64, 69, 80, 97, 108, 108, 129, 135, 139, 145, 203, 210, 220, 223, 237, 242, 242, 246, 251, 253, 552, 558, 580, 581, 582, 583, 588, 599], "q = (1/2, 0, 1/2)": [30, 30, 35, 35, 42, 42, 54, 54, 80, 80, 88, 88, 91, 91, 133, 133, 144, 144, 202, 202, 223, 223, 240, 240, 247, 247, 251, 251, 553, 553, 577, 577, 586, 586, 599, 599], "q = (0, 0, 1)": [33, 33, 39, 39, 47, 47, 53, 57, 57, 60, 75, 100, 100, 107, 116, 142, 142, 160, 209, 210, 215, 227, 239, 239, 244, 244, 247, 247, 552, 552, 579, 580, 581, 586, 586, 631]}, "dispersion_cm-1": {"(ζ, 0, 0)": {"ζ = 0": [0, 0, 0, 30, 30, 50, 53, 57, 64, 93, 97, 97, 103, 104, 118, 129, 129, 151, 202, 209, 214, 234, 235, 243, 244, 247, 249, 260, 553, 553, 579, 579, 582, 583, 587, 611], "ζ = 1/2*": [31, 32, 36, 39, 42, 43, 45, 60, 73, 78, 84, 89, 90, 99, 135, 135, 138, 146, 199, 207, 221, 225, 237, 242, 245, 248, 250, 254, 551, 554, 576, 579, 584, 594, 595, 598], "ζ = 1": [33, 33, 39, 39, 47, 47, 53, 57, 57, 60, 75, 100, 100, 107, 116, 142, 142, 160, 209, 210, 215, 227, 239, 239, 244, 244, 247, 247, 552, 552, 579, 580, 581, 586, 586, 631]}, "(ζ, ζ, 0)": {"ζ = 0": [0, 0, 0, 30, 30, 50, 53, 57, 64, 93, 97, 97, 103, 104, 118, 129, 129, 151, 202, 209, 214, 234, 235, 243, 244, 247, 249, 260, 553, 553, 579, 579, 582, 583, 587, 611], "ζ = 1/4*": [17, 24, 34, 36, 37, 40, 49, 55, 66, 85, 87, 91, 102, 105, 132, 133, 133, 144, 201, 208, 218, 229, 236, 243, 243, 248, 250, 256, 551, 555, 579, 582, 583, 584, 586, 606], "ζ = 1/2": [24, 31, 33, 38, 40, 43, 48, 52, 64, 69, 80, 97, 108, 108, 129, 135, 139, 145, 203, 210, 220, 223, 237, 242, 242, 246, 251, 253, 552, 558, 580, 581, 582, 583, 588, 599]}, "(0, 0, ζ)": {"ζ = 0": [0, 0, 0, 30, 30, 50, 50, 53, 64, 93, 93, 97, 97, 118, 128, 129, 129, 151, 202, 209, 214, 235, 237, 243, 243, 244, 249, 249, 553, 553, 579, 579, 582, 583, 583, 632], "ζ = 1/2*": [22, 22, 34, 34, 39, 47, 47, 53, 70, 75, 75, 100, 100, 117, 119, 137, 137, 155, 205, 209, 215, 231, 238, 242, 243, 243, 248, 248, 553, 553, 579, 580, 581, 584, 584, 631], "ζ = 1": [33, 33, 39, 39, 47, 47, 53, 57, 57, 60, 75, 100, 100, 107, 116, 142, 142, 160, 209, 210, 215, 227, 239, 239, 244, 244, 247, 247, 552, 552, 579, 580, 581, 586, 586, 631]}}, "density_of_states": {"bin_width_cm-1": 40, "percent_of_modes": [11, 16, 11, 11, 0, 14, 14, 0, 0, 0, 0, 0, 0, 6, 15, 2]}, "mean_frequency_cm-1": 232, "mean_frequency_by_element_cm-1": {"Rb": 86, "Au": 137, "F": 292}, "debye_temperature_of_the_mean_frequency_K": 445, "widest_gap_cm-1": 291, "branch_groups": [{"branches": 18, "range_cm-1": [0, 160], "kinetic_energy_percent": {"F": 42, "Rb": 33, "Au": 25}}, {"branches": 10, "range_cm-1": [199, 260], "kinetic_energy_percent": {"F": 92}}, {"branches": 2, "range_cm-1": [551, 558], "kinetic_energy_percent": {"F": 100}}, {"branches": 6, "range_cm-1": [576, 632], "kinetic_energy_percent": {"F": 89, "Au": 11}}], "zero_point_energy_meV_per_atom": 43.1, "vibrational_free_energy_meV_per_atom": {"50 K": 42, "100 K": 36, "200 K": 14, "298 K": -17, "600 K": -153, "1000 K": -391}, "vibrational_entropy_J_per_K_mol_atoms": {"50 K": 7.1, "100 K": 15.0, "200 K": 26.5, "298 K": 34.6, "600 K": 50.7, "1000 K": 63.1}, "isochoric_heat_capacity_J_per_K_mol_atoms": {"50 K": 8.8, "100 K": 14.1, "200 K": 19.1, "298 K": 21.5, "600 K": 23.9, "1000 K": 24.6}, "isochoric_specific_heat_at_298_K_J_per_g_K": 0.361, "mean_on_site_force_constant_N_per_m": {"Rb": 43, "Au": 582, "F": 140}, "rms_displacement_along_one_axis_at_298_K_Å": {"Rb": 0.16, "Au": 0.144, "F": 0.232}, "rms_displacement_along_one_axis_at_0_K_Å": {"Rb": 0.053, "Au": 0.04, "F": 0.082}, "rms_displacement_by_axis_at_298_K_Å": {"Rb": {"c": 0.159, "perpendicular to c": 0.16}, "Au": {"c": 0.14, "perpendicular to c": 0.146}, "F": {"c": 0.245, "perpendicular to c": 0.225}}}, "structure": {"cell": {"a": 6.169, "c": 11.95}, "sites": [["Rb", "4a", 0, 0, 0.25], ["Au", "4d", 0, 0.5, 0], ["F", "16l", 0.1577, 0.6577, 0.1135]], "relaxed_in": "r²SCAN", "starting_structure": "a measured one from the Crystallography Open Database"}, "ground_state": {"method": "r²SCAN", "program": "dft", "energy_above_hull_meV_per_atom": 0, "magnetic_order": "none"}, "notes_on_the_results": {"notes": ["The zone's boundary is listed only where a wave doubles the cell. The softest mode there has 85% of its kinetic energy on F and 15% on Rb. F moves furthest."]}, "run_times": {"this_property": ["r²SCAN single point (12 atoms, 128 k-points): 12 s on 4 vCPUs (AMD EPYC).", "r²SCAN single point, 27 runs: from 9 s (12 atoms, 128 k-points) to 27 s (24 atoms, 64 k-points) on 16 vCPUs (AMD EPYC), summing to 8.4 min.", "r²SCAN DFPT permittivity and Born charges with their ground state (12 atoms, 36 k-points, further k-points of its own for the field's response): 21 s on 4 vCPUs (AMD EPYC).", "phonopy, phonon spectrum and thermal properties from given force constants (12 atoms): 3 s on 4 vCPUs (AMD EPYC).", "phonopy, phonon density of states from given force constants (12 atoms): 3 s on 4 vCPUs (AMD EPYC).", "phonopy, phonon dispersion from given force constants (12 atoms): 1 s on 4 vCPUs (AMD EPYC).", "Together these used 2.3 vCPU-hours."]}}